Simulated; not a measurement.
{"formula": "PrNdO2(CN2)", "space_group": "P3m1", "property": "band gap", "method": {"name": "HSE06, without phonons or spin–orbit coupling", "program": "our DFT code", "known_error": "In our tests on crystals other than halides to which it gave 4 to 6 eV, HSE06 missed 14 measured band gaps by 0.4 eV on average, nearly always too narrow, and 28 edges of absorption by as much, either way."}, "notes": ["Real 4f levels can lie within the gap, and absorb light below it.", "The remaining notes are on the crystal's structure and ground state.", "Pr and Nd are calculated as trivalent, with their 4f electrons held in the core, so those moments and levels are left out. Their PAW files are pslibrary's, regenerated with an added f projector that was set by agreement with VASP.", "Pr's filled 4f level can really lie above the anions' bands, and narrow the gap greatly. Pr₂O₃'s measured optical gap is 3.9 eV (quoted by Boust et al., arXiv:2110.00400), while in our test HSE06 gave 5.3 with Pr's 4f shell frozen."], "structure": {"cell": {"a": 3.926, "c": 8.365}, "sites": [["Pr", "1a", 0, 0, 0], ["Nd", "1b", "1/3", "2/3", 0.3623], ["C", "1c", "2/3", "1/3", 0.68], ["O", "1a", 0, 0, 0.2867], ["O", "1b", "1/3", "2/3", 0.0796], ["N", "1c", "2/3", "1/3", 0.5332], ["N", "1c", "2/3", "1/3", 0.8269]], "relaxed_in": "r²SCAN", "starting_structure": "a calculated one from the Open Quantum Materials Database"}, "values": {"band_gap_eV": 4.95, "gap_type": "direct", "valence_top_at": "Γ", "conduction_bottom_at": "Γ", "least_direct_gap_eV": 4.95}, "ground_state": {"method": "r²SCAN", "program": "our DFT code", "energy_above_hull_meV_per_atom": 1, "band_gap_eV": 4.1, "magnetic_order_without_4f_moments": "none"}, "run_times": {"this_property": ["Our DFT code, HSE06 single point with band energies (7 atoms, 75 k-points, bands at 6 k-points): 57 s on 16 vCPUs (Intel Xeon)."]}}